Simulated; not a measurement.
{"formula": "RbZn2(HPO4)(PO4)", "space_group": "P-1", "property": "point defect", "of": {"defect": "F on O's site", "site": ["O", "2i", 0.4285, 0.6951, 0.5493]}, "method": {"name": "HSE06 supercell at one k-point, with the atoms held where r²SCAN left them after a search in PBEsol, and corrected for its size", "program": "VASP 6.6.1, with our DFT code for the band gap and the permittivities, and pydefect 0.10.1 for the correction"}, "notes": ["The remaining notes are on the crystal's structure and ground state.", "The gap in r²SCAN is typically 20 to 30% too narrow, by our tests."], "caution": "Some of these results are doubtful; see the notes after them.", "values": {"host_band_gap_eV": 5.96, "stable_charges": [1, -1], "transition_levels": [{"charges": "+1/-1", "above_valence_band_eV": 3.69, "below_conduction_band_eV": 2.27}]}, "structure": {"cell": {"a": 5.237, "b": 8.87, "c": 9.76, "alpha": 75.36, "beta": 77.3, "gamma": 73.74}, "sites": [["Rb", "2i", 0.2079, 0.2064, 0.3213], ["Zn", "2i", 0.1144, 0.1166, 0.7734], ["Zn", "2i", 0.3094, 0.3887, 0.8883], ["H", "2i", 0.44, 0.5797, 0.5963], ["P", "2i", 0.17, 0.7443, 0.9506], ["P", "2i", 0.3876, 0.7471, 0.3862], ["O", "2i", 0.0282, 0.2686, 0.9021], ["O", "2i", 0.0706, 0.9046, 0.8528], ["O", "2i", 0.0849, 0.7971, 0.3863], ["O", "2i", 0.1475, 0.6116, 0.8823], ["O", "2i", 0.4285, 0.6951, 0.5493], ["O", "2i", 0.4557, 0.7265, 0.9757], ["O", "2i", 0.4732, 0.3983, 0.6844], ["O", "2i", 0.4834, 0.1119, 0.6801]], "relaxed_in": "r²SCAN", "starting_structure": "a measured one from the Crystallography Open Database"}, "ground_state": {"method": "r²SCAN", "program": "our DFT code", "energy_above_hull_meV_per_atom": 0, "magnetic_order": "none"}, "notes_on_the_results": {"notes": ["Charges from +1 to −1 were calculated, in a supercell of 84 atoms whose images lie 11.4 Å apart. There, at one mean-value k-point, away from Γ, VASP relaxed 13 defect structures with PBEsol, and then, with r²SCAN, the best at each charge that the defect held. A relaxation stops, often at its first step in the second functional, once it is predicted to gain under 4 meV more in the first or 8 meV in the second, and that gain is counted. One that runs out of steps may have up to 50 meV left. The size correction (after Kumagai and Oba) uses a static permittivity of 5.0 to 5.9 by axis. Of three sites it is on the one that is lowest at a charge of +1, by 0.06 and 0.15 eV in PBEsol. Its other charges were started only there, and on another site its levels may differ. Of the eight sites that O has, only three were calculated.", "VASP then ran HSE06 on three of the defect's structures and on the perfect cell, with the atoms held. Those are the states that were stable in r²SCAN or might become so, and the hybrid hasn't tested any other charge. The valence-band top is the perfect cell's highest level, moved by r²SCAN's step from its k-point to the true top, and the gap of 6.0 eV is HSE06's by our DFT code.", "As the Fermi level rises through the gap, the defect's charge goes from +1 to −1. (+1/−1) lies 3.69 eV above the valence-band top and 2.27 eV below the conduction-band bottom. It takes more than one electron at once (negative U), and there the charge 0 lies 1.48 eV higher.", "Counting from the valence-band top, the study from r²SCAN's energies, in the same gap, has (+1/−1) at 3.53 eV.", "At a charge of +1, it has 1 P at 1.63 Å and 1 H at 1.70 Å, where O had 1 H at 1.00 Å and 1 P at 1.59 Å. At a charge of −1, it has 1 Zn at 2.02 Å, 1 H at 2.44 Å and 3 Rb at 2.82 to 2.87 Å, where O had 1 H at 1.00 Å, 1 P at 1.59 Å and 1 Rb at 2.92 Å (of which 1 P is now 2.98 Å away), and lies 2.3 Å off the site, and one H atom has moved 1.1 Å towards the defect's site.", "At a charge of −1 it has moved so far that it is really an interstitial beside a vacancy. Only the nearest neighbours are listed, so longer bonds may be left out.", "HSE06 often makes so wide a gap too narrow, by a few tenths of an eV or, in the widest, by over 2 eV, so levels may lie further from one edge or both than is given, and one just inside the true gap may be missed."], "on_the_method": {"known_error": "Twenty donors' levels were 0.13 eV from measured ones on average, but the eight deeper than 0.1 eV were 0.3 off and the worst 1.2."}}, "run_times": {"this_property": ["Our DFT code, r²SCAN single point (28 atoms, 24 k-points): 17 s on 4 vCPUs (AMD EPYC).", "Our DFT code, HSE06 single point with band energies (28 atoms, 18 k-points, bands at 1 k-point): 3.2 min on 16 vCPUs (AMD EPYC).", "Our DFT code, r²SCAN single point with band energies (28 atoms, 56 k-points, bands at 4 k-points): 9 s on 16 vCPUs (AMD EPYC).", "Our DFT code, r²SCAN DFPT Γ-point phonons, permittivity and Born charges with their ground state (28 atoms, 24 k-points, further k-points of its own for the field's response): 86 s on 16 vCPUs (AMD EPYC).", "pydefect, finite-size charge corrections, 20 runs: 2 to 4 s each on 4 vCPUs (AMD EPYC), summing to 59 s.", "Its runs, timed or not, include those on the perfect crystal, and the semilocal search for the defect's structures."]}}